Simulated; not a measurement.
{"formula": "NaCo2CrF8", "space_group": "Cmmm", "property": "band gap", "method": {"name": "HSE06, without phonons or spin–orbit coupling", "program": "dft", "known_error": "In our tests on 44 magnetic insulators of 3d metals, HSE06 missed the measured gap, mostly an edge of absorption, by 0.7 eV on average, and was usually too wide."}, "notes": ["Whether the gap is direct is judged in the zone of the magnetic cell, which is twice as large as the crystal's primitive cell and folds its bands.", "Excitations within a partly filled d shell can absorb light far below this gap.", "The remaining notes are on the crystal's structure and ground state.", "r²SCAN+U can choose the wrong magnetic order, or give one to a crystal that really has none."], "caution": "The crystal's structure or ground state is in some doubt; see the notes after the results.", "values": {"band_gap_eV": 4.12, "gap_type": "indirect, but nearly direct", "least_direct_gap_eV": 4.13, "sizes_of_the_largest_moments_within_atomic_spheres_μB": {"Co": 2.65, "Cr": 2.42}}, "structure": {"cell": {"a": 6.671, "b": 6.698, "c": 6.404}, "sites": [["Na", "2a", 0, 0, 0], ["Co", "4l", 0, 0.5, 0.2488], ["Cr", "2d", 0, 0, 0.5], ["F", "4i", 0, 0.3175, 0], ["F", "4j", 0, 0.2921, 0.5], ["F", "8o", 0.1968, 0, 0.2837]], "relaxed_in": "r²SCAN+U (U = 2.3 eV on Co and 1 eV on Cr)", "starting_structure": "a calculated one from the Alexandria database"}, "ground_state": {"method": "r²SCAN+U", "program": "dft", "energy_above_hull_meV_per_atom": 24, "band_gap_eV": 2.97, "magnetic_order": "antiferromagnetic", "kind_of_order_is_decided_in_this_method": false}, "notes_on_the_results": {"notes": ["The remaining notes are on the crystal's structure and ground state.", "The magnetic order is undecided, since the lowest states are too close to rank with confidence.", "The gap depends on the order: in r²SCAN+U and on the same k-points, another state, with a net moment of 3.0 μB per formula unit, has a gap that is 0.15 eV wider."]}, "run_times": {"this_property": ["HSE06 single point with band energies (24 atoms, 30 k-points, bands at 4 k-points, spin-polarised): 95 s on 16 vCPUs (Intel Xeon)."]}}